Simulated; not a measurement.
{"formula": "Pd8Si2Bi", "space_group": "C2/m", "property": "optical response and colour of a metal", "method": {"name": "r²SCAN", "program": "dft", "known_error": "In our tests on 21 metals, its reflectance near 633 nm missed the measured one by 4 percentage points in the median, but by 19 to 28 in copper, TiN and AuAl₂, and in an earlier test by 38 in VN."}, "notes": ["The spectrum is that of independent particles, without local fields or spin–orbit coupling. The free electrons' damping isn't calculated, but taken as 0.1 eV. The transitions between bands are smeared by 0.1 eV, and their lifetimes, which would smooth peaks and dips, are left out.", "A reflectance is a flat surface's at normal incidence, and the colour is that of its mirror reflection in daylight. They and ε are means over polarisations. The film is free-standing and has that mean ε, and the sunlight is AM1.5G. The sphere is far smaller than the wavelength, and a value for a range is a mean over photon energy.", "The lowest plasmon is taken as the first energy at which ε₁ rises through zero with an ε₂ under 2, or under 5 if that zero is sharp."], "structure": {"cell": {"a": 15.117, "b": 3.837, "c": 6.382, "beta": 111.19}, "sites": [["Pd", "4i", 0.0969, 0, 0.4781], ["Pd", "4i", 0.1791, 0, 0.952], ["Pd", "4i", 0.2989, 0, 0.6829], ["Pd", "4i", 0.46, 0, 0.2647], ["Si", "4i", 0.3084, 0, 0.3093], ["Bi", "2a", 0, 0, 0]], "relaxed_in": "r²SCAN", "starting_structure": "a calculated one from the Alexandria database"}, "values": {"unscreened_plasma_energy_of_free_electrons_eV": 4.85, "least_unscreened_plasma_energy_over_polarisations_eV": 4.13, "polarisation_of_plasmon_and_onset": "in the direction in which the crystal conducts best", "lowest_plasmon_eV": null, "interband_onset_eV": null, "reflectance_percent": {"450 nm": 52, "550 nm": 55, "633 nm": 57, "650 nm": 58}, "permittivity_at_633_nm": {"ε1": -4.6, "ε2": 18}, "interband_ε2": {"0.5 eV": 72, "0.75 eV": 40, "1 eV": 28, "1.25 eV": 21, "1.5 eV": 21, "2 eV": 17, "3 eV": 11, "5 eV": 6.0}, "plasmonic_quality_−ε1/ε2_at_633_nm": 0.26, "colour_CIELAB": {"L*": 79, "a*": 0, "b*": 3, "C*": 3}, "sunlight_absorbed_by_an_opaque_piece_percent": 37, "daylight_through_a_10_nm_film_percent": 27, "width_of_hyperbolic_range_eV": 0.0, "absorption_of_a_small_sphere_in_water_um2_per_um3": {"400 to 700 nm": 19, "700 to 1350 nm": 5.7}, "mean_interband_ε2_from_800_to_2500_nm": 33}, "ground_state": {"method": "r²SCAN", "program": "dft", "energy_above_hull_meV_per_atom": 13, "magnetic_order": "none"}, "notes_on_the_results": {"notes": ["The free electrons' plasma energy is 4.85 eV (5.3 at 4° from c, 5.1 along b and 4.1 nearly perpendicular to the bc plane). The plasmon is given for light polarised in the direction in which the crystal conducts best. That polarisation's ε₁ first rises through zero at 5.84 eV, but with an ε₂ of 4.8 that is too damped to count as a plasmon. With such a loss a zero counts only if its width is under a fifth of its energy, and this one's width is more than that energy. That polarisation has no plasmon up to 24 eV.", "For light polarised in the direction in which the crystal conducts best, the ε₂ of the transitions between bands is already over 1 at 0.3 eV, the lowest energy that is looked at, so no onset is given.", "At 633 nm, depending on the polarisation, the reflectance runs from 56 to 58%, a contrast of 3 points by the unrounded values.", "The absorption of a small sphere of it in water has no strong, clear peak between 0.5 and 5 eV, but rises to 72 μm² per μm³ by 5 eV. The sphere's plasmon needs ε₁ near −3.5 and a small ε₂.", "From 5.82 eV to 6.90 eV, ε₁ is negative for one polarisation and positive for another. But to count as hyperbolic it has to be larger in size than ε₂ in both, and no such range is 0.05 eV wide. Within that stretch it comes nearest at 6.53 eV, where ε is −0.38 + 4.4i along b and 0.34 + 4.0i at 35° from a."]}, "run_times": {"this_property": ["r²SCAN single point with independent-particle optics (11 atoms, 405 k-points, 178 bands, k·p interpolation between the k-points): 73 s on 16 vCPUs (AMD EPYC)."]}}